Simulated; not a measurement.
{"material": "amorphous SiO₂/largely crystalline HfO₂ with an oxide layer of 50% Lu and 50% P", "family": "dipole layers between amorphous silica and largely crystalline hafnia", "design": {"dopant": "P", "codopant": "Lu", "share": 50}, "added_cations_1e14_per_cm2": {"Lu": 3.63, "P": 3.63}, "method": "Learned potentials made this structure. NEP89 quenched the two films, and PET-MAD relaxed them, and then, with every mass set to 25 u, melted the middle of the stack at 5000 K, held it at 3200 K for 4.5 ps, cooled it to 1400 K in 9 ps and then to 100 K, and relaxed it. r²SCAN at 500 eV (PAW, Γ point, dipole correction) then relaxed it for up to 12 steps, towards 0.12 eV/Å. Atoms tagged 0 stayed where the potentials put them, and those tagged 2 moved as one body. The undoped stacks' and crystalline oxides' values were calculated beforehand in the DFT code, with the same PAW files. A threshold shift is the vacuum step of a blank, which is the same stack with a layer of HfO₂, less this stack's. In trials with P alone, no chain of bonds joined the silica to the hafnia in 3 of 16 cells. The shift of such a cell is that of two separate faces with the oxide between them, and not of a bonded gate stack.", "check_against_measurements": "This method missed its check: for six elements, differences between mean shifts were 0.32 V off, where 0.25 was allowed and predicting no change gives 0.44. That supports a large change's direction, and not its size. The other quantities are unchecked. No measured shift was compared for Lu. No measured shift was compared for P.", "limits": "There is no silicon channel, gate metal or fixed charge, and the layer was put at the interface by hand. The potentials have no explicit long-range electrostatics. PET-MAD's energies favour large dipoles more than r²SCAN's do, so it probably exaggerates differences between layers. The slab's free faces can set its gap. The melt's height is fixed by an assumed volume for each oxide, which the added thickness mostly repeats.", "note": "This is one small glass. Its step scatters from glass to glass by 0.6 to 1.2 V, depending on the layer, so only the mean of many is a prediction. A state's shares are as the DFT code divides it among the atoms, and another division would give other shares.", "zero_of_the_shifts": "The blank only adds HfO₂ to HfO₂, which should shift nothing, yet its vacuum step lies 0.26 ± 0.05 V from that of the stack with no layer, for an unknown cause. So the zero of these shifts is unsure by about that much, and those from the blank were mostly more negative than the measured ones.", "threshold_shift_of_all_cells_V": {"mean": -0.295, "standard_error": 0.094, "cells": 126, "mean_from_the_stack_with_no_layer": -0.034}, "r2SCAN": {"vacuum_step_hafnia_less_silica_eV": -1.715, "slab_gap_eV": 3.741, "highest_filled_state_shares": {"O": 0.86, "Si": 0.04, "Hf": 0.0, "Lu": 0.1, "P": 0.0}, "lowest_empty_state_shares": {"O": 0.42, "Si": 0.0, "Hf": 0.57, "Lu": 0.0, "P": 0.0}, "threshold_shift_V": 0.297, "largest_force_left_eV_per_angstrom": 0.084, "dopants": {"Lu": {"effective_coordination_number": 5.3, "oxygen_bond_angstrom": 2.219, "share_of_its_oxygens_on_Si": 0.57, "share_of_its_oxygens_on_Hf": 0.39}, "P": {"effective_coordination_number": 3.96, "oxygen_bond_angstrom": 1.535, "share_of_its_oxygens_on_Si": 0.19, "share_of_its_oxygens_on_Hf": 0.56}}, "Si_O_Si_bridges": 41, "oxygens_on_one_Si": 14, "O_O_bonds": 0}, "structure_from_the_learned_potentials": {"cell_angstrom": [10.5, 10.5, 30.0], "elements": "O O O O O O Si O O O O O Si Si O O Si O O Si O O Si Si O O O Si O Si Si O O O O O Si O O O Si O O Si Si Si O Si Si Si Si Si O O Si Si O O O O O Si O O Si O O O O O O O Hf O Hf Hf O Hf Hf Hf O Hf O O O O O O O Hf Hf O Hf Hf O O O O Hf O O O Hf O O O O Hf O O O O O Hf O O O Hf Hf Hf O Hf O O O Hf Hf O O O O O O O O O O Hf Hf O O O Hf O Lu O P P P O O P Lu O O O O O O O O Lu Lu O O O O O", "tags": "110111010000111101000011111101010110011010100010111110011111100110000001211121212222122121212111212211212112111221112111122221221122122221211122111111111111111111111111", "positions_angstrom": [[4.878, 1.758, 12.985], [0.508, 8.889, 11.858], [5.738, 10.232, 6.37], [3.151, 5.073, 10.207], [1.528, 4.899, 13.972], [4.13, 0.832, 10.826], [6.43, 6.566, 7.598], [2.722, 7.499, 11.393], [1.25, 0.537, 7.483], [0.655, 1.933, 5.363], [3.642, 8.702, 6.808], [6.142, 5.999, 9.12], [5.411, 0.751, 11.861], [3.678, 6.522, 10.481], [10.054, 1.337, 9.177], [5.742, 9.766, 12.37], [0.728, 7.141, 7.999], [2.266, 1.815, 9.517], [9.621, 7.134, 5.452], [8.644, 1.46, 8.337], [10.139, 5.967, 7.756], [3.02, 0.403, 5.69], [0.662, 3.85, 12.967], [0.599, 1.246, 14.409], [3.921, 4.662, 13.118], [6.917, 8.13, 10.613], [6.894, 7.625, 13.214], [7.76, 4.94, 15.202], [0.461, 9.756, 5.257], [6.554, 6.558, 10.568], [0.999, 1.764, 8.52], [5.658, 3.483, 10.607], [2.16, 6.698, 7.347], [0.869, 7.473, 9.583], [7.016, 3.114, 18.089], [4.944, 6.432, 6.884], [1.363, 0.512, 5.866], [7.692, 2.533, 9.074], [6.729, 1.133, 11.028], [7.773, 0.113, 8.111], [3.183, 0.434, 9.603], [8.379, 9.39, 5.941], [0.05, 2.684, 13.921], [7.14, 9.61, 6.998], [4.124, 10.233, 6.747], [3.674, 7.267, 7.519], [0.574, 1.38, 18.499], [10.28, 2.947, 6.347], [1.556, 8.404, 10.72], [7.012, 8.776, 12.122], [9.85, 9.306, 12.905], [7.006, 2.66, 10.536], [9.96, 4.829, 12.48], [0.056, 8.493, 7.404], [9.87, 8.713, 5.951], [1.264, 0.622, 17.211], [10.142, 0.108, 13.778], [2.228, 9.696, 9.968], [2.104, 0.83, 14.228], [0.272, 1.324, 16.072], [8.165, 3.19, 11.56], [9.252, 5.818, 6.4], [8.962, 2.128, 6.885], [5.109, 6.444, 11.396], [8.387, 4.635, 12.194], [9.746, 4.379, 5.756], [3.961, 7.389, 9.114], [6.796, 8.162, 7.661], [7.65, 5.815, 6.806], [4.055, 0.388, 8.241], [0.745, 3.134, 7.663], [8.45, 9.52, 12.171], [5.113, 6.612, 23.212], [0.321, 7.167, 15.935], [3.395, 2.262, 20.57], [4.726, 5.765, 16.934], [5.112, 2.728, 24.686], [6.036, 7.855, 20.012], [3.362, 4.024, 24.316], [0.019, 0.677, 20.297], [1.613, 2.729, 24.688], [6.864, 9.275, 24.313], [10.363, 0.245, 22.927], [6.862, 2.774, 22.731], [8.632, 3.858, 15.945], [5.115, 7.98, 24.684], [5.112, 10.42, 24.738], [0.344, 7.119, 18.77], [3.36, 2.773, 22.731], [1.612, 7.644, 17.406], [3.362, 9.274, 24.313], [8.101, 0.906, 18.453], [6.86, 4.024, 24.316], [9.32, 4.218, 20.911], [3.175, 4.094, 19.997], [1.565, 1.692, 21.165], [3.362, 0.246, 22.924], [7.554, 4.81, 13.587], [8.61, 6.61, 23.214], [10.366, 8.025, 22.727], [5.257, 1.739, 21.078], [8.754, 1.484, 21.02], [10.363, 9.272, 24.315], [1.086, 9.523, 20.9], [3.364, 5.497, 22.927], [4.848, 6.583, 21.101], [7.952, 7.939, 19.538], [1.612, 6.61, 23.211], [5.233, 6.515, 18.681], [6.051, 9.274, 18.335], [5.489, 7.529, 15.893], [8.613, 7.979, 24.685], [8.612, 10.421, 24.743], [6.994, 2.034, 20.017], [1.645, 3.224, 11.926], [3.181, 8.35, 19.077], [10.363, 2.772, 22.734], [8.093, 9.415, 18.153], [10.229, 7.834, 20.434], [3.32, 6.025, 19.841], [2.864, 0.866, 17.012], [5.114, 1.361, 23.213], [3.364, 8.024, 22.729], [1.612, 5.17, 24.739], [5.112, 5.17, 24.74], [4.154, 10.099, 18.083], [1.612, 1.36, 23.215], [8.614, 2.73, 24.688], [1.806, 6.89, 21.003], [9.944, 3.733, 19.202], [8.609, 5.17, 24.742], [6.861, 5.496, 22.926], [9.08, 6.216, 21.053], [6.866, 8.025, 22.728], [1.612, 7.979, 24.682], [6.865, 0.248, 22.926], [1.613, 10.42, 24.741], [3.07, 9.101, 20.919], [10.361, 4.024, 24.318], [2.83, 6.016, 17.829], [5.059, 9.342, 20.824], [7.503, 3.843, 20.469], [8.614, 1.362, 23.217], [10.36, 5.497, 22.928], [4.006, 1.404, 14.862], [3.214, 0.375, 19.696], [9.442, 7.609, 15.458], [4.49, 8.648, 15.486], [3.0, 4.617, 14.359], [1.003, 9.554, 17.356], [8.814, 8.691, 16.363], [5.675, 2.675, 17.444], [9.23, 2.648, 17.506], [4.051, 8.329, 14.088], [3.492, 5.823, 15.203], [3.377, 8.571, 16.594], [9.64, 8.083, 14.009], [7.788, 5.74, 11.185], [3.119, 3.341, 15.139], [4.695, 3.846, 17.575], [8.491, 6.419, 15.462], [3.638, 3.35, 11.254], [5.288, 6.466, 13.732], [5.005, 10.069, 15.778], [5.754, 2.136, 16.056], [5.218, 1.562, 18.481], [9.619, 9.581, 19.506], [6.204, 5.149, 15.619]]}, "structure_after_r2SCAN": {"cell_angstrom": [10.5, 10.5, 30.0], "elements": "O O O O O O Si O O O O O Si Si O O Si O O Si O O Si Si O O O Si O Si Si O O O O O Si O O O Si O O Si Si Si O Si Si Si Si Si O O Si Si O O O O O Si O O Si O O O O O O O Hf O Hf Hf O Hf Hf Hf O Hf O O O O O O O Hf Hf O Hf Hf O O O O Hf O O O Hf O O O O Hf O O O O O Hf O O O Hf Hf Hf O Hf O O O Hf Hf O O O O O O O O O O Hf Hf O O O Hf O Lu O P P P O O P Lu O O O O O O O O Lu Lu O O O O O", "tags": "110111010000111101000011111101010110011010100010111110011111100110000001211121212222122121212111212211212112111221112111122221221122122221211122111111111111111111111111", "positions_angstrom": [[4.934, 1.63, 13.043], [0.526, 8.838, 11.885], [5.738, 10.232, 6.37], [3.212, 5.055, 10.233], [1.613, 4.835, 14.037], [4.158, 0.833, 10.825], [6.43, 6.566, 7.598], [2.741, 7.476, 11.397], [1.25, 0.537, 7.483], [0.655, 1.933, 5.363], [3.642, 8.702, 6.808], [6.142, 5.999, 9.12], [5.438, 0.674, 11.863], [3.714, 6.52, 10.49], [10.055, 1.337, 9.173], [5.754, 9.661, 12.3], [0.728, 7.141, 7.999], [2.264, 1.8, 9.522], [9.621, 7.134, 5.452], [8.644, 1.46, 8.337], [10.139, 5.967, 7.756], [3.02, 0.403, 5.69], [0.727, 3.798, 13.04], [0.664, 1.173, 14.462], [3.996, 4.602, 13.171], [7.032, 8.039, 10.629], [6.953, 7.567, 13.236], [7.825, 4.821, 15.261], [0.461, 9.756, 5.257], [6.595, 6.486, 10.585], [0.999, 1.764, 8.52], [5.734, 3.479, 10.698], [2.16, 6.698, 7.347], [0.878, 7.472, 9.584], [7.091, 2.962, 18.204], [4.944, 6.432, 6.884], [1.363, 0.512, 5.866], [7.701, 2.525, 9.098], [6.756, 1.087, 11.046], [7.773, 0.113, 8.111], [3.191, 0.428, 9.612], [8.379, 9.39, 5.941], [0.14, 2.632, 14.008], [7.14, 9.61, 6.998], [4.124, 10.233, 6.747], [3.674, 7.267, 7.519], [0.616, 1.217, 18.552], [10.28, 2.947, 6.347], [1.573, 8.385, 10.729], [7.062, 8.705, 12.127], [9.885, 9.259, 12.946], [7.056, 2.615, 10.58], [10.006, 4.759, 12.554], [0.056, 8.493, 7.404], [9.87, 8.713, 5.951], [1.321, 0.495, 17.257], [10.198, 0.066, 13.802], [2.248, 9.686, 9.996], [2.175, 0.761, 14.289], [0.326, 1.2, 16.125], [8.241, 3.102, 11.597], [9.252, 5.818, 6.4], [8.962, 2.128, 6.885], [5.142, 6.441, 11.41], [8.435, 4.547, 12.243], [9.746, 4.379, 5.756], [3.961, 7.389, 9.114], [6.796, 8.162, 7.661], [7.65, 5.815, 6.806], [4.055, 0.388, 8.241], [0.745, 3.134, 7.663], [8.474, 9.49, 12.236], [5.049, 6.405, 23.286], [0.377, 7.064, 15.968], [3.34, 2.106, 20.653], [4.804, 5.666, 17.023], [5.048, 2.521, 24.759], [6.04, 7.73, 20.177], [3.298, 3.817, 24.389], [-0.02, 0.495, 20.321], [1.549, 2.522, 24.762], [6.8, 9.068, 24.387], [10.299, 0.038, 23.001], [6.798, 2.567, 22.805], [8.692, 3.752, 16.031], [5.051, 7.773, 24.757], [5.048, 10.213, 24.811], [0.396, 6.945, 18.821], [3.296, 2.566, 22.804], [1.66, 7.49, 17.456], [3.298, 9.068, 24.387], [8.145, 0.734, 18.54], [6.796, 3.817, 24.389], [9.347, 4.047, 21.025], [3.17, 3.94, 20.071], [1.51, 1.503, 21.236], [3.298, 0.039, 22.997], [7.6, 4.691, 13.644], [8.546, 6.403, 23.287], [10.302, 7.818, 22.801], [5.205, 1.584, 21.15], [8.679, 1.193, 21.103], [10.299, 9.065, 24.388], [1.045, 9.361, 21.006], [3.3, 5.29, 23.0], [4.819, 6.405, 21.188], [7.978, 7.89, 19.746], [1.548, 6.403, 23.285], [5.27, 6.411, 18.782], [6.05, 9.144, 18.507], [5.604, 7.429, 15.983], [8.549, 7.772, 24.758], [8.548, 10.214, 24.816], [6.975, 1.874, 20.126], [1.698, 3.179, 11.981], [3.172, 8.19, 19.175], [10.299, 2.565, 22.807], [8.102, 9.263, 18.239], [10.227, 7.654, 20.477], [3.314, 5.876, 19.906], [2.919, 0.766, 17.08], [5.05, 1.154, 23.286], [3.3, 7.816, 22.802], [1.548, 4.963, 24.812], [5.048, 4.963, 24.814], [4.168, 9.96, 18.159], [1.548, 1.153, 23.289], [8.55, 2.523, 24.762], [1.759, 6.689, 21.082], [9.959, 3.49, 19.337], [8.545, 4.963, 24.815], [6.797, 5.289, 22.999], [9.07, 6.034, 21.103], [6.802, 7.818, 22.802], [1.548, 7.772, 24.756], [6.801, 0.041, 22.999], [1.549, 10.213, 24.814], [3.029, 8.952, 21.006], [10.297, 3.817, 24.391], [2.886, 5.868, 17.887], [5.019, 9.166, 21.006], [7.529, 3.658, 20.621], [8.55, 1.155, 23.29], [10.296, 5.29, 23.001], [4.087, 1.308, 14.935], [3.221, 0.213, 19.775], [9.496, 7.509, 15.499], [4.592, 8.533, 15.587], [3.084, 4.544, 14.422], [1.126, 9.415, 17.374], [8.854, 8.538, 16.456], [5.746, 2.557, 17.536], [9.273, 2.483, 17.575], [4.168, 8.241, 14.182], [3.581, 5.742, 15.272], [3.477, 8.412, 16.69], [9.686, 8.05, 14.074], [7.799, 5.634, 11.229], [3.217, 3.264, 15.191], [4.796, 3.75, 17.683], [8.569, 6.303, 15.458], [3.685, 3.325, 11.282], [5.395, 6.366, 13.789], [5.074, 9.961, 15.903], [5.84, 2.049, 16.139], [5.265, 1.43, 18.543], [9.752, 9.382, 19.414], [6.282, 5.049, 15.7]]}, "run_times": ["melt and quench of 2 cells with the learned potential PET-MAD, 64 runs (168 atoms): 2,691 to 5,800 s each on 4 vCPUs (AMD EPYC, Intel Xeon).", "r²SCAN relaxation, 128 runs (168 atoms): 142 to 1,393 s each on 16 vCPUs (AMD EPYC, Intel Xeon).", "HSE06 single point, 4 runs (168 atoms): 432 to 876 s each on 16 vCPUs (AMD EPYC, Intel Xeon)."]}